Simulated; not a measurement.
{"material": "amorphous SiO₂/largely crystalline HfO₂ with an oxide layer of 50% Mo and 50% P", "family": "dipole layers between amorphous silica and largely crystalline hafnia", "design": {"dopant": "Mo", "codopant": "P", "share": 50}, "added_cations_1e14_per_cm2": {"Mo": 3.63, "P": 3.63}, "method": "Learned potentials made this structure. NEP89 quenched the two films, and PET-MAD relaxed them, and then, with every mass set to 25 u, melted the middle of the stack at 5000 K, held it at 3200 K for 4.5 ps, cooled it to 1400 K in 9 ps and then to 100 K, and relaxed it. r²SCAN at 500 eV (PAW, Γ point, dipole correction) then relaxed it for up to 12 steps, towards 0.12 eV/Å. Atoms tagged 0 stayed where the potentials put them, and those tagged 2 moved as one body. The undoped stacks' and crystalline oxides' values were calculated beforehand in the DFT code, with the same PAW files. A threshold shift is the vacuum step of a blank, which is the same stack with a layer of HfO₂, less this stack's. In trials with P alone, no chain of bonds joined the silica to the hafnia in 3 of 16 cells. The shift of such a cell is that of two separate faces with the oxide between them, and not of a bonded gate stack.", "check_against_measurements": "This method missed its check: for six elements, differences between mean shifts were 0.32 V off, where 0.25 was allowed and predicting no change gives 0.44. That supports a large change's direction, and not its size. The other quantities are unchecked. No measured shift was compared for Mo. No measured shift was compared for P.", "limits": "There is no silicon channel, gate metal or fixed charge, and the layer was put at the interface by hand. The potentials have no explicit long-range electrostatics. PET-MAD's energies favour large dipoles more than r²SCAN's do, so it probably exaggerates differences between layers. The slab's free faces can set its gap. The melt's height is fixed by an assumed volume for each oxide, which the added thickness mostly repeats.", "note": "This is one small glass. Its step scatters from glass to glass by 0.6 to 1.2 V, depending on the layer, so only the mean of many is a prediction. A state's shares are as the DFT code divides it among the atoms, and another division would give other shares.", "zero_of_the_shifts": "The blank only adds HfO₂ to HfO₂, which should shift nothing, yet its vacuum step lies 0.26 ± 0.05 V from that of the stack with no layer, for an unknown cause. So the zero of these shifts is unsure by about that much, and those from the blank were mostly more negative than the measured ones.", "threshold_shift_of_all_cells_V": {"mean": -0.335, "standard_error": 0.084, "cells": 124, "mean_from_the_stack_with_no_layer": -0.061}, "r2SCAN": {"vacuum_step_hafnia_less_silica_eV": 1.54, "slab_gap_eV": 2.017, "highest_filled_state_shares": {"O": 0.95, "Si": 0.0, "Hf": 0.05, "P": 0.0, "Mo": 0.0}, "lowest_empty_state_shares": {"O": 0.42, "Si": 0.01, "Hf": 0.01, "P": 0.01, "Mo": 0.55}, "threshold_shift_V": -3.06, "largest_force_left_eV_per_angstrom": 0.917, "dopants": {"Mo": {"effective_coordination_number": 3.83, "oxygen_bond_angstrom": 1.795, "share_of_its_oxygens_on_Si": 0.21, "share_of_its_oxygens_on_Hf": 0.37}, "P": {"effective_coordination_number": 3.91, "oxygen_bond_angstrom": 1.536, "share_of_its_oxygens_on_Si": 0.0, "share_of_its_oxygens_on_Hf": 0.67}}, "Si_O_Si_bridges": 45, "oxygens_on_one_Si": 5, "O_O_bonds": 0}, "structure_from_the_learned_potentials": {"cell_angstrom": [10.5, 10.5, 31.0], "elements": "O Si O Si O O O Si O O Si Si O O Si Si O Si O Si O O O O O O Si O O Si Si O Si O O O O O O O O O Si O Si Si Si Si O O O O O O O O Si Si O O O O Si Si O O Si O O O O Si O O Hf O Hf O O O O O O O Hf Hf O Hf O O O O O O O O O O O Hf O Hf O O O Hf Hf O Hf O Hf O O O O Hf O O O O O Hf Hf Hf O Hf O Hf O O O O O Hf Hf O Hf Hf Hf O Hf O Hf O O O O P O P P O O O Mo O O O O O O O Mo O P O Mo O O O O O O Mo", "tags": "100110101110011100010110001110011100100000011001011110001000101100111110121121111111111222122111222222212111222122212121222111112221211222211122111111111111111111111111111111", "positions_angstrom": [[4.7, 0.107, 11.605], [8.084, 5.656, 6.767], [2.458, 1.23, 7.964], [1.241, 2.412, 11.206], [4.112, 6.187, 10.105], [4.621, 7.228, 5.672], [2.207, 3.064, 10.052], [8.967, 0.831, 7.352], [3.101, 5.062, 12.254], [5.751, 8.318, 10.768], [3.327, 3.523, 12.831], [7.81, 8.662, 6.969], [7.625, 8.585, 8.602], [8.235, 6.386, 10.887], [3.19, 6.454, 11.426], [6.614, 9.238, 9.755], [8.011, 5.58, 8.396], [2.859, 3.557, 5.934], [8.404, 7.239, 6.44], [9.983, 3.913, 13.115], [5.014, 1.647, 7.41], [0.574, 3.864, 14.292], [8.739, 2.941, 13.486], [6.356, 9.006, 6.337], [0.539, 3.223, 8.132], [4.599, 8.04, 8.136], [5.44, 1.612, 11.509], [10.482, 3.349, 11.626], [7.037, 6.062, 13.365], [5.016, 5.669, 6.086], [3.93, 6.607, 8.562], [7.573, 9.963, 10.838], [1.281, 7.401, 9.418], [3.276, 3.51, 14.432], [9.648, 1.973, 6.403], [4.716, 5.544, 7.664], [0.903, 0.935, 10.636], [10.43, 6.488, 9.12], [6.643, 5.344, 6.002], [5.637, 10.237, 8.926], [2.336, 6.854, 8.32], [2.965, 3.714, 7.546], [6.07, 1.26, 8.557], [6.818, 1.603, 12.308], [8.345, 6.513, 12.595], [10.417, 3.417, 6.613], [4.815, 8.59, 6.606], [8.714, 9.538, 11.94], [9.85, 0.458, 8.646], [9.967, 9.33, 10.968], [8.967, 0.294, 12.9], [1.729, 1.511, 15.896], [1.704, 6.897, 10.887], [3.967, 4.629, 5.34], [7.546, 1.38, 7.91], [0.984, 8.976, 9.211], [4.856, 8.988, 11.972], [3.644, 0.997, 6.821], [3.87, 9.921, 6.391], [9.304, 4.615, 6.382], [4.628, 2.858, 12.133], [1.226, 3.705, 5.631], [8.904, 6.292, 9.491], [7.991, 1.505, 13.397], [8.76, 9.914, 6.564], [3.258, 1.998, 5.575], [0.177, 10.238, 9.838], [8.535, 8.128, 12.73], [5.808, 2.027, 9.958], [7.406, 1.08, 14.81], [2.705, 3.975, 16.918], [2.073, 2.758, 8.498], [8.258, 2.283, 17.175], [3.177, 9.145, 23.839], [10.06, 1.72, 17.747], [6.609, 4.827, 20.378], [1.425, 8.031, 24.124], [1.532, 6.727, 19.757], [8.143, 7.968, 21.942], [8.421, 2.752, 21.893], [9.599, 10.199, 17.094], [8.713, 5.411, 21.648], [4.922, 2.774, 22.054], [1.907, 5.161, 21.822], [6.491, 1.563, 21.594], [5.618, 5.835, 18.847], [0.326, 3.398, 17.049], [10.176, 0.118, 25.227], [8.424, 4.216, 25.653], [4.923, 4.215, 25.66], [4.033, 8.349, 16.26], [8.427, 1.41, 25.602], [1.428, 9.47, 25.651], [8.311, 0.276, 21.398], [6.771, 2.38, 19.711], [10.198, 4.945, 19.743], [10.175, 9.146, 23.838], [8.424, 9.468, 25.653], [4.925, 6.658, 25.603], [3.177, 5.365, 25.229], [10.172, 1.368, 23.642], [3.177, 0.115, 25.23], [1.422, 6.66, 25.596], [9.684, 2.216, 19.635], [1.421, 1.411, 25.6], [10.107, 1.385, 21.51], [3.007, 3.531, 21.054], [5.727, 10.37, 21.044], [6.676, 0.116, 25.229], [3.178, 3.896, 23.838], [8.424, 2.78, 24.127], [6.594, 7.361, 19.86], [6.671, 3.897, 23.84], [3.177, 1.369, 23.647], [4.926, 9.467, 25.656], [1.269, 5.175, 18.346], [6.67, 6.619, 23.647], [2.51, 6.439, 17.093], [6.673, 9.147, 23.837], [1.348, 2.488, 21.894], [10.175, 6.618, 23.643], [8.424, 8.031, 24.127], [6.674, 5.365, 25.231], [0.228, 6.109, 21.44], [1.34, 7.716, 22.05], [6.58, 2.116, 16.235], [4.095, 5.39, 20.32], [3.145, 6.951, 21.309], [1.428, 4.218, 25.653], [3.176, 6.619, 23.646], [4.929, 1.41, 25.605], [4.244, 7.448, 18.584], [8.427, 6.657, 25.597], [7.242, 9.244, 20.634], [8.471, 4.018, 20.168], [10.176, 3.894, 23.838], [4.925, 8.029, 24.128], [1.427, 2.78, 24.126], [10.176, 5.366, 25.226], [4.997, 7.513, 22.005], [6.852, 6.388, 21.639], [7.927, 5.53, 18.251], [4.924, 2.779, 24.13], [6.674, 1.371, 23.645], [4.862, 0.634, 15.432], [2.2, 8.804, 17.832], [6.136, 3.798, 15.185], [3.2, 7.712, 17.503], [5.553, 3.808, 18.067], [8.712, 6.232, 17.124], [5.44, 2.482, 18.857], [8.47, 7.857, 17.209], [4.688, 6.079, 14.39], [2.178, 2.408, 12.488], [4.267, 9.605, 14.905], [2.032, 3.737, 19.42], [10.198, 6.056, 17.219], [0.481, 10.13, 21.03], [2.8, 9.887, 14.156], [10.108, 8.575, 18.976], [8.156, 5.915, 15.741], [7.853, 9.676, 18.752], [1.358, 9.449, 19.589], [5.543, 1.367, 17.801], [9.046, 9.108, 17.99], [5.429, 9.047, 13.525], [6.14, 5.592, 15.091], [5.77, 6.14, 16.75], [4.216, 2.325, 19.699], [9.555, 5.48, 12.883], [2.868, 9.046, 20.367], [1.24, 0.479, 18.734], [3.677, 7.867, 12.106], [1.801, 3.202, 15.668]]}, "structure_after_r2SCAN": {"cell_angstrom": [10.5, 10.5, 31.0], "elements": "O Si O Si O O O Si O O Si Si O O Si Si O Si O Si O O O O O O Si O O Si Si O Si O O O O O O O O O Si O Si Si Si Si O O O O O O O O Si Si O O O O Si Si O O Si O O O O Si O O Hf O Hf O O O O O O O Hf Hf O Hf O O O O O O O O O O O Hf O Hf O O O Hf Hf O Hf O Hf O O O O Hf O O O O O Hf Hf Hf O Hf O Hf O O O O O Hf Hf O Hf Hf Hf O Hf O Hf O O O O P O P P O O O Mo O O O O O O O Mo O P O Mo O O O O O O Mo", "tags": "100110101110011100010110001110011100100000011001011110001000101100111110121121111111111222122111222222212111222122212121222111112221211222211122111111111111111111111111111111", "positions_angstrom": [[4.75, 0.213, 11.541], [8.084, 5.656, 6.767], [2.458, 1.23, 7.964], [1.279, 2.502, 11.193], [4.138, 6.257, 10.11], [4.621, 7.228, 5.672], [2.256, 3.123, 10.024], [8.967, 0.831, 7.352], [3.126, 5.143, 12.235], [5.818, 8.396, 10.826], [3.35, 3.61, 12.831], [7.81, 8.662, 6.969], [7.625, 8.585, 8.602], [8.219, 6.532, 10.856], [3.226, 6.543, 11.444], [6.658, 9.285, 9.779], [8.011, 5.58, 8.396], [2.859, 3.557, 5.934], [8.404, 7.239, 6.44], [10.077, 4.09, 13.073], [5.014, 1.647, 7.41], [0.714, 4.158, 14.183], [8.855, 3.08, 13.436], [6.356, 9.006, 6.337], [0.539, 3.223, 8.132], [4.599, 8.04, 8.136], [5.487, 1.716, 11.505], [10.55, 3.491, 11.566], [6.973, 6.215, 13.234], [5.016, 5.669, 6.086], [3.93, 6.607, 8.562], [7.646, 10.066, 10.79], [1.283, 7.403, 9.427], [3.342, 3.619, 14.416], [9.648, 1.973, 6.403], [4.716, 5.544, 7.664], [0.944, 1.031, 10.569], [10.43, 6.488, 9.12], [6.643, 5.344, 6.002], [5.637, 10.237, 8.926], [2.336, 6.854, 8.32], [2.965, 3.714, 7.546], [6.07, 1.26, 8.557], [6.853, 1.729, 12.329], [8.33, 6.652, 12.574], [10.417, 3.417, 6.613], [4.815, 8.59, 6.606], [8.749, 9.667, 11.957], [9.85, 0.458, 8.646], [10.031, 9.448, 11.022], [8.971, 0.421, 12.919], [1.434, 2.047, 16.211], [1.725, 6.933, 10.889], [3.967, 4.629, 5.34], [7.546, 1.38, 7.91], [0.984, 8.976, 9.211], [4.881, 9.107, 11.986], [3.644, 0.997, 6.821], [3.87, 9.921, 6.391], [9.304, 4.615, 6.382], [4.645, 2.953, 12.093], [1.226, 3.705, 5.631], [8.907, 6.291, 9.495], [8.048, 1.676, 13.416], [8.76, 9.914, 6.564], [3.258, 1.998, 5.575], [0.221, 10.283, 9.841], [8.552, 8.259, 12.719], [5.856, 2.074, 9.932], [7.484, 1.371, 14.865], [3.097, 4.23, 16.816], [2.073, 2.758, 8.498], [8.47, 3.004, 17.091], [3.079, 10.006, 23.804], [10.295, 2.481, 17.746], [6.566, 5.73, 20.312], [1.327, 8.891, 24.089], [1.273, 7.699, 19.729], [8.049, 8.83, 21.859], [8.343, 3.544, 21.886], [9.644, 11.044, 17.051], [8.575, 6.217, 21.73], [4.838, 3.597, 21.991], [1.763, 6.005, 21.739], [6.398, 2.355, 21.564], [5.583, 6.691, 18.75], [0.497, 4.286, 17.003], [10.078, 0.978, 25.192], [8.326, 5.076, 25.618], [4.825, 5.075, 25.626], [3.668, 8.794, 16.024], [8.329, 2.27, 25.567], [1.329, 10.33, 25.616], [8.267, 1.121, 21.25], [6.702, 3.247, 19.702], [9.988, 5.83, 19.759], [10.076, 10.006, 23.803], [8.326, 10.328, 25.618], [4.827, 7.518, 25.569], [3.078, 6.226, 25.194], [10.074, 2.228, 23.608], [3.079, 0.975, 25.195], [1.324, 7.52, 25.561], [9.747, 3.035, 19.604], [1.323, 2.271, 25.565], [10.082, 2.174, 21.469], [2.932, 4.375, 20.97], [5.702, 11.16, 20.949], [6.577, 0.976, 25.194], [3.08, 4.756, 23.803], [8.325, 3.64, 24.092], [6.448, 8.253, 19.816], [6.573, 4.757, 23.805], [3.079, 2.229, 23.612], [4.828, 10.327, 25.622], [0.967, 6.05, 18.399], [6.572, 7.48, 23.612], [2.337, 6.978, 17.111], [6.575, 10.007, 23.802], [1.283, 3.333, 21.823], [10.077, 7.478, 23.608], [8.326, 8.891, 24.092], [6.576, 6.225, 25.196], [0.066, 6.976, 21.498], [1.232, 8.573, 22.018], [6.815, 2.599, 16.246], [4.005, 6.238, 20.338], [3.064, 7.751, 21.36], [1.33, 5.078, 25.618], [3.078, 7.479, 23.611], [4.83, 2.27, 25.571], [4.133, 8.165, 18.394], [8.328, 7.517, 25.562], [7.237, 10.101, 20.454], [8.353, 4.802, 20.279], [10.078, 4.754, 23.803], [4.827, 8.889, 24.093], [1.329, 3.64, 24.091], [10.078, 6.226, 25.191], [4.892, 8.345, 21.991], [6.739, 7.282, 21.601], [7.702, 6.613, 18.079], [4.826, 3.639, 24.095], [6.576, 2.231, 23.611], [4.982, 0.93, 15.488], [2.003, 9.406, 17.759], [6.259, 4.269, 15.305], [2.983, 8.321, 17.412], [5.483, 4.715, 18.119], [8.54, 7.17, 16.933], [5.384, 3.366, 18.817], [8.473, 8.799, 16.911], [4.623, 6.335, 14.216], [2.215, 2.486, 12.464], [4.21, 10.052, 14.801], [1.955, 4.65, 19.305], [9.995, 6.829, 17.065], [0.434, 10.894, 21.05], [2.895, 10.601, 13.887], [9.825, 9.399, 18.993], [7.977, 6.811, 15.546], [7.668, 10.538, 18.485], [1.248, 10.031, 19.67], [5.549, 2.257, 17.758], [8.953, 9.977, 17.865], [5.403, 9.257, 13.536], [6.072, 6.055, 15.034], [5.601, 6.78, 16.573], [4.133, 3.158, 19.612], [9.546, 5.62, 12.809], [2.838, 9.747, 20.325], [1.166, 1.049, 18.756], [3.681, 8.0, 12.058], [1.898, 3.674, 15.77]]}, "run_times": ["melt and quench of 2 cells with the learned potential PET-MAD, 64 runs (174 atoms): 2,265 to 5,448 s each on 4 vCPUs (AMD EPYC, Intel Xeon).", "r²SCAN relaxation, 127 runs (174 atoms): 117 to 1,138 s each on 16 vCPUs (AMD EPYC, Intel Xeon).", "HSE06 single point, 4 runs (174 atoms): 547 to 857 s each on 16 vCPUs (AMD EPYC)."]}